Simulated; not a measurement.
{"formula": "WMo2Cr", "space_group": "P4/mmm", "property": "magnetic ground state among collinear orders", "method": {"name": "r²SCAN", "program": "dft", "known_error": "On metals of V to Ni other than oxides and halides in our tests, it told rightly whether a magnet has a net moment or is an antiferromagnet in 82 of 96, made strong magnets' net moments 14% too large on average, and gave moments to 13 of 22 that have no magnetic order. Its competing phases and elements may have used any of our builds. Put on one zero, their energies agreed within 0.13 meV per atom in nine of ten, but about one magnetic run in fifty ended in another state."}, "notes": ["The moments are spins alone, and a site's is that within a sphere whose radius is about 0.4 of its atom's shortest bond.", "The values with spin–orbit coupling rest on a further run, with no atom moved and the spins started along c. All the others leave it out.", "Moments that are too large can reverse the polarisation's sign, as they do in iron.", "r²SCAN puts the magnetic metals Cr, Fe and Co too low in energy beside many of their compounds, so one that has been made can seem unstable, most of all where that element is among its competing phases.", "In our tests r²SCAN made most magnetic metals' net moments too large, a few by over half. A weak moment can be several times too large, and even a large one may not be real."], "caution": "Some of these results are doubtful; see the notes after them.", "structure": {"cell": {"a": 3.096, "c": 6.171}, "sites": [["W", "1a", 0, 0, 0], ["Mo", "2h", 0.5, 0.5, 0.2581], ["Cr", "1b", 0, 0, 0.5]], "relaxed_in": "r²SCAN", "starting_structure": "a calculated one from the Alexandria database"}, "values": {"magnetic_order": "ferromagnetic", "kind_of_order_is_decided_in_this_method": true, "net_moment_μB_per_formula_unit": 0.25, "magnetisation_T": 0.049, "site_moments_μB": {"W": 0.16, "Mo": -0.33, "Cr": 0.84}, "spin_polarisation_at_fermi_level_percent": -8, "with_spin_orbit": {"sizes_of_spin_moments_μB": {"W": 0.15, "Mo": 0.31, "Cr": 0.79}, "net_spin_moment_μB_per_formula_unit": 0.22}, "without_it_on_the_same_k_points": {"sizes_of_spin_moments_μB": {"W": 0.15, "Mo": 0.32, "Cr": 0.82}, "net_spin_moment_μB_per_formula_unit": 0.23}, "list_of_orders": [{"order": "parallel spins", "energy_meV_per_magnetic_atom": 0}, {"order": "no moments", "energy_meV_per_magnetic_atom": 25}]}, "ground_state": {"method": "r²SCAN", "program": "dft", "energy_above_hull_meV_per_atom": 128}, "notes_on_the_results": {"notes": ["By their coarse meshes of k-points, the list's energies can be several meV off.", "The polarisation is averaged over about 0.1 eV, and is negative since it favours the minority spin.", "The opposed moments on Mo are too small to count in the order's name, and over 0.5 μB they would make it ferrimagnetic.", "This is the lowest state found from 20 collinear starts. The list's distances and energies, per Cr, are from rougher runs with fewer k-points, on the structure relaxed from parallel spins. With the two compared states relaxed and with the full k-points, the best other state lies 11.3 meV per Cr higher."]}}